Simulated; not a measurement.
{"formula": "AuAlTe", "space_group": "C2/m", "property": "plasma frequency and Fermi velocity", "method": {"name": "r²SCAN+rVV10", "program": "The DFT code and BoltzTraP2 26.3.1", "known_error": "In our tests on 28 metals, its plasma frequencies missed the measured ones by 13% in the median and were mostly too high, most of all in the magnets Fe and FeSn, at 1.7 and 2.6 times the measured."}, "notes": ["BoltzTraP2 interpolated the bands from 396 irreducible k-points. The sums over the Fermi surface are at 300 K, without spin–orbit coupling. The plasma frequency is Drude's, unscreened. All electrons are taken to have one mean free path λ, which isn't calculated. Correlations that make electrons heavier are left out."], "values": {"plasma_frequency_eV": 1.54, "rms_fermi_velocity_1e5_m_per_s": 5.23, "resistivity_times_mean_free_path_1e-16_ohm_m2": 115, "lowest_plasma_frequency_eV": 1.33, "highest_plasma_frequency_eV": 1.67, "resistivity_times_mean_free_path_along_best_axis_1e-16_ohm_m2": 104, "resistivity_times_mean_free_path_along_worst_axis_1e-16_ohm_m2": 144}, "structure": {"cell": {"a": 11.19, "b": 4.342, "c": 6.72, "beta": 116.63}, "sites": [["Au", "4i", 0.071, 0, 0.3308], ["Al", "4i", 0.3225, 0, 0.4783], ["Te", "4i", 0.3934, 0, 0.15]], "relaxed_in": "r²SCAN+rVV10", "starting_structure": "a calculated one from the Alexandria database"}, "ground_state": {"method": "r²SCAN+rVV10", "program": "dft", "energy_above_hull_meV_per_atom": 59, "magnetic_order": "none"}, "notes_on_the_results": {"notes": ["The plasma frequency is 1.67 eV at 9° from a, 1.60 along b and 1.33 at 9° from the normal to the ab plane, with a root mean square of 1.54. On their own k-mesh, these sums have 0.080 states per eV and atom at the Fermi level.", "The resistivity times λ is 104 × 10⁻¹⁶ Ω m² along a, 104 along b and 144 normal to the ab plane, with a harmonic mean of 115."]}, "run_times": {"this_property": ["r²SCAN+rVV10 single point with band energies, 3 runs (6 atoms, 360 k-points): from 8 s (bands at 144 k-points) to 14 s (bands at 396 k-points) on 16 vCPUs (AMD EPYC), summing to 33 s.", "BoltzTraP2, band interpolation and Boltzmann transport, 2 runs (6 atoms, 3 bands): 4 s (144 irreducible k-points) and 4 s (396 irreducible k-points) on 4 vCPUs (AMD EPYC).", "Together these used 9.3 vCPU-minutes."]}}